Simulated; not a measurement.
{"formula": "SrLaAsSe", "space_group": "R3m", "property": "self-trapping of a carrier as a small polaron", "of": {"carrier": "hole"}, "method": {"name": "r²SCAN+rVV10 supercell at one k-point, searched from several distortions in PBEsol, with the carrier's self-interaction avoided by taking its energy from an orbital of the distorted, neutral cell and its forces from a run with a twentieth of it", "program": "VASP 6.6.1, with our DFT code for the permittivities", "known_error": "In 34 cases in oxides and halides, of which only three were free holes, it agreed with measurement on whether a carrier traps itself."}, "notes": ["A starting distortion around a single atom was calculated for As, La and Se, and for no other element.", "The remaining notes are on the crystal's structure and ground state.", "The gap in r²SCAN+rVV10 is typically 20 to 30% too narrow, by our tests."], "structure": {"cell": {"a": 4.402, "c": 21.583}, "sites": [["Sr", "3a", 0, 0, 0], ["La", "3a", 0, 0, 0.4933], ["As", "3a", 0, 0, 0.753], ["Se", "3a", 0, 0, 0.2456]], "relaxed_in": "r²SCAN+rVV10", "starting_structure": "a calculated one from the Alexandria database"}, "values": {"trapping_energy_eV": 0.0}, "ground_state": {"method": "r²SCAN+rVV10", "program": "our DFT code", "energy_above_hull_meV_per_atom": 65, "magnetic_order": "none"}, "notes_on_the_results": {"notes": ["The supercell has 48 atoms, and its images lie 11.7 Å apart. In that cell, at one mean-value k-point, away from Γ, VASP relaxed three starting distortions with PBEsol, in which none bound the hole, and then the likeliest of them with r²SCAN+rVV10. In r²SCAN+rVV10, at that k-point, the undistorted cell's highest filled orbital is 56% on As, 25% on La and 17% on Se, counting only what lies within spheres about the atoms.", "No self-trapped hole was found. From the likeliest starting structure it spread too far to count as localised in both functionals, even when the forces that it exerts on the atoms were artificially increased. So the trapping energy is given as 0. A large polaron, wider than the cell, isn't ruled out."]}, "run_times": {"this_property": ["Our DFT code, r²SCAN single point, 2 runs (4 atoms): 5 s (108 k-points) and 9 s (338 k-points) on 4 vCPUs (AMD EPYC).", "Our DFT code, r²SCAN single point with band energies, 2 runs (4 atoms, 108 k-points): 5 s (bands at 8 k-points) and 11 s (bands at 69 k-points) on 4 vCPUs (AMD EPYC).", "Our DFT code, r²SCAN DFPT Γ-point phonons, permittivity and Born charges with their ground state (4 atoms, 196 k-points, further k-points of its own for the field's response): 23 s on 16 vCPUs (AMD EPYC).", "pydefect, finite-size charge corrections: 4 s on 4 vCPUs (Intel Xeon)."]}}